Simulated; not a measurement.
{"step": "Rh(CH2CHCH2)(CO)2* → Rh(CH2CHCH)(CO)2* + H*", "covered_by": "NH*, 6 in the cell, or 6.0 a nm²", "face": "Rh(111)", "about": "Part of a network of reactions for the thermal atomic layer deposition of Rh on itself. The slab was cut from the crystal at rev-vdW-DF2's lattice (a = 3.811 Å), and is 6.6 Å thick, with its lowest 50% of atoms held. In rev-vdW-DF2's tests of this slab with Cl, CO and an adatom, a finer k-mesh than the energies' moved an energy of adsorption by up to 0.01 eV (0.6%), a wider cell (where the site was the same) by 0.04 eV (2.1%), and more held layers by 0.06 eV (3.0%), where the percentages are of those energies' mean size. The clean slab has no moment in rev-vdW-DF2, but r²SCAN+rVV10 has a magnetic state that is 3 meV an atom lower, which isn't used.", "method": "Plane-wave PAW DFT in our DFT code. rev-vdW-DF2 made the structures and vibrations, from starts that learned potentials proposed, and r²SCAN+rVV10, optB88-vdW and RPBE are single points on those structures. optB88-vdW is close kin to rev-vdW-DF2, so their agreement shows little. RPBE has no dispersion, so it binds large fragments too weakly, to the slab and to each other. A star marks what is adsorbed. Energies are electronic, with no zero-point energy unless they say so. PET-MAD ran with D3 dispersion. The slab is Rh64, with its lowest 32 atoms held, in a cell of 1.01 nm² by 25 Å, with a dipole correction. Its k-mesh is 2×2 shifted for structures and 3×3 shifted for energies, which are extrapolated from a Gaussian smearing of 0.2 eV. Each energy had a search for lower electronic states. rev-vdW-DF2's also tested for a magnet, and the other methods have spin only where it found one. In a bond or a structure the slab's atoms are marked (s) and the layer's (l), and z is from the slab's highest atom under the layer alone. Atoms count as bonded within 1.22 times the sum of their covalent radii plus 0.1 Å, and hollows of different stacking aren't told apart. Wavenumbers are with the slab held still, so by the reduced mass the stretch of a bond to one of its atoms is too low, by up to about half where that atom is much the lighter. The layer is held still too, so the stretch of a heavy atom's bond to one of its light atoms can be several times too low. The layer's copies are spectators, and whatever the equation names is added to them. Every structure has that same count, which stay whole on the slab but are arranged anew, and its energy is taken against the layer alone, as its own search arranged it, which needn't be the lowest way. What is added can squeeze the spectators into the rest of a small cell, which can cost more than on a wide face at this coverage. Only a metal atom that is added, bare or in a complex, may bond to spectators, and not if one of its ligands is their like. Any other bond to one counts as another species, and so as another step. Whether such a layer would form, or last at a process's temperature, isn't tested here. Each reactant and product is at its lowest found, in a cell of its own with the whole layer. But Rh(CH2CHCH2)(CO)2* was sought by landing the free molecule, so a lower form may lie behind a barrier. A path may pass through such a form, and the values still count from the given one.", "the_layer_alone_in_rev-vdW-DF2": {"copies_by_their_bonds": {"N to 3 Rh": 6}}, "search": "The learned potential PET-MAD began 18 scans and 40 guesses with the bonds half made, tried tops in 64 further arrangements of the spectators, and refined the lowest. A further search put DFT's top on the clean face among the spectators. DFT tried only the lowest few paths, and a lower one may exist. Moves between sites, of the spectators too, are taken to be faster than the step.", "known_errors": ["Against 15 barriers of small molecules on Ru, Rh, Ir and NiAl, derived from measurements (three are those of functionals that match molecular beams, one of them RPBE), the mean absolute error was 0.41 eV (46% of the mean size) in rev-vdW-DF2, 0.50 (55%) in r²SCAN+rVV10, 0.35 (39%) in optB88-vdW and 0.16 (18%) in RPBE. On average rev-vdW-DF2 put the 7 from the gas 0.56 eV (77%) too low, the 5 splittings on the surface 0.29 eV (31%) too low and the 3 recombinations 0.28 eV (22%) too high. In rev-vdW-DF2, 29 differences between them of over 0.2 eV (0.87 on average) were 58% off, and 86% had the right sign. So rev-vdW-DF2 missed our pass mark (0.2 eV and 25%, with differences under 50% off and 85% right in sign). RPBE met it. Trends between faces are barely tested. No measured case had a halogen, a precursor or a large ligand, or was on Mo or a silicide.", "In all 26 whole reactions that were checked against tabulated enthalpies (of metal halides, carbonyls and RuO₄), all four methods put the way from the gaseous precursor to the film too far uphill, by a mean 1.6 to 1.9 eV a molecule (47% to 57% of the mean size). Their spread doesn't show this error, and how it's shared among the steps is unknown.", "That check is of clean faces. Among spectators only two values were checked, water's binding among O on Ru and CO's barrier to burning among O on Rh (with 0.44 of a layer, against the measured 0.5), and the mean absolute error was 0.18 eV (20% of the mean size) in rev-vdW-DF2, 0.33 (37%) in r²SCAN+rVV10, 0.18 (21%) in optB88-vdW and 0.27 (30%) in RPBE. These are too few for a pass.", "A lower arrangement may exist. A fragment that is no step's reactant has seldom had such a start.", "Of 161 random states and tops on covered faces, a search twice as long from another seed found one lower by over 0.1 eV for 29 (18%), by 1.12 eV at most, and only a higher one for 25. It found one for 1 of the 2 that had none.", "In 14 random cases with no spin in the narrower cells, VASP's r²SCAN+rVV10 gave the saddles' heights over their two ends within 0.008 eV of this program's on average (1.0% of their mean size), and 0.04 eV at worst."], "outcome": "The top is a saddle that was converged on DFT's forces, with a negative curvature along its mode. DFT relaxations from its two sides gave the structures before and after it. Those could stop at 0.05 eV/Å, so either may be a shelf and no true minimum.", "top_above_the_reactants_eV": {"covered": {"rev-vdW-DF2": 0.92, "r²SCAN+rVV10": 0.92, "optB88-vdW": 1.0, "RPBE": 1.2, "range": "0.28 eV, 28% of their mean size (0.08 eV without RPBE)"}, "clean": {"rev-vdW-DF2": 0.69, "r²SCAN+rVV10": 0.57, "optB88-vdW": 0.89, "RPBE": 1.21}}, "top_above_the_free_molecule_eV": {"covered": {"rev-vdW-DF2": -1.46, "r²SCAN+rVV10": -1.94, "optB88-vdW": -1.39, "RPBE": 0.75, "range": "2.69 eV, 194% of their mean size (0.55 eV without RPBE)", "signs": "differ, but only by RPBE's"}, "clean": {"rev-vdW-DF2": -2.58, "r²SCAN+rVV10": -3.21, "optB88-vdW": -2.36, "RPBE": -0.42}}, "rise_of_the_top_from_the_clean_face_eV": {"rev-vdW-DF2": 1.12, "r²SCAN+rVV10": 1.27, "optB88-vdW": 0.97, "RPBE": 1.17, "range": "0.30 eV, 26% of their mean size (0.30 eV without RPBE)", "signs": "agree"}, "entrance": "PET-MAD pressed the molecule through the layer onto the slab and lifted it off in several ways, and DFT relaxed only the highest point of the lowest one or two, with the height of its centre held and springs that keep its bonds from stretching far, which can raise it. A point whose layer then moved by over 0.8 Å is passed over, so the easiest way in may be lower. It lay 4.3 Å from the slab, and at -0.33 eV against the free molecule in rev-vdW-DF2. So no clear barrier over the gas was seen, but the potential may hide one further in.", "rates": {"about": "By transition-state theory, at kT/h over the highest in free energy of the top and the two sides, with no tunnelling, diffusion or count of equivalent paths. Where two fragments meet, a constant is per site, and is to be multiplied by both coverages. The adsorbate's atoms vibrate harmonically on a rigid slab, with imaginary modes and those under 50 cm⁻¹ raised to that, which understates the entropy of what is loosely bound. They leave out the layer's own vibrations and the entropy of its arrangements. The products apart have no energy here, so no rise to them is counted.", "°C": [200, 300, 400], "forward": {"rev-vdW-DF2_zero_point_change_to_the_top_eV": -0.14, "rev-vdW-DF2_prefactor_over_the_top_at_300_°C_per_s": "3.8e+12", "log10_rate_constant_per_s": {"rev-vdW-DF2": [4.3, 5.8, 6.8], "r²SCAN+rVV10": [4.3, 5.8, 6.8], "optB88-vdW": [3.4, 5.0, 6.2], "RPBE": [1.2, 3.3, 4.7], "range": [3.1, 2.5, 2.1], "range_without_RPBE": [0.9, 0.8, 0.6]}}, "from_the_gas": {"about": "Of an ideal gas that is trapped at every collision, and then either leaves or takes this step, on 15 sites a nm². It assumes a free way to where the path begins, which may be a ready hole in the layer, so the real chance may be orders of magnitude lower.", "collisions_per_site_and_s_at_10_Pa": [5700.0, 5200.0, 4800.0], "log10_chance_per_collision_if_the_way_in_is_free": {"rev-vdW-DF2": [0.0, 0.0, 0.0], "r²SCAN+rVV10": [0.0, 0.0, 0.0], "optB88-vdW": [0.0, 0.0, 0.0], "RPBE": [-13.1, -11.8, -10.8], "range": [13.1, 11.8, 10.8], "range_without_RPBE": [0.0, 0.0, 0.0]}}}, "in_rev-vdW-DF2": {"apart": {"Rh(CH2CHCH2)(CO)2*": "Rh to 3 Rh; C to 1 Rh (×2)", "H*": "H to 3 Rh"}, "along_the_path": {"before": {"eV_against_the_top_on_the_structures_mesh": -0.47, "parting_C2–H4_Å": 1.12, "bonded": "Rh to 4 Rh; C to 1 Rh (×2)"}, "top": {"eV_against_the_top_on_the_structures_mesh": 0.0, "parting_C2–H4_Å": 1.66, "bonded": "Rh to 4 Rh; C to 2 Rh; H to 1 Rh; C to 1 Rh"}, "after": {"eV_against_the_top_on_the_structures_mesh": -0.04, "parting_C2–H4_Å": 2.07, "bonded": "Rh to 4 Rh; C to 2 Rh; H to 1 Rh; C to 1 Rh"}}, "at_the_top": {"bonds_to_the_slab_Å": {"Rh1–Rh(s)": [2.57, 2.59, 2.82, 3.03], "C2–Rh(s)": [2.09, 2.12], "H4–Rh(s)": [1.59], "C12–Rh(s)": [1.96]}, "own_bonds_Å": {"Rh1–C5": 2.21, "C2–C5": 1.48, "Rh1–C7": 2.23, "C5–C7": 1.41, "Rh1–C10": 1.87, "C10–O11": 1.16, "Rh1–C12": 2.06, "C12–O13": 1.19}, "bader_charge_e": -0.41, "bader_charges_e": {"Rh1": 0.37, "C2": -0.18, "C5": -0.07, "C7": -0.12, "C10": 0.91, "O11": -1.15, "C12": 0.83, "O13": -1.13}, "work_function_eV": {"the_layer_alone": 3.56, "with_it": 4.06}, "wavenumbers_cm-1": "566i 40 63 67 83 100 126 169 201 238 324 335 375 387 391 410 427 451 467 497 517 572 716 852 882 911 947 1053 1190 1233 1362 1456 1757 1919 1964 2916 3008 3015 3116", "to_the_nearest_spectators_Å": ["O13–H(l) 2.45", "O11–H(l) 2.57", "H3–N(l) 2.64"], "structure_Å": "Rh1 0.00 0.00 1.92; C2 -2.89 0.00 1.73; H3 -3.72 0.61 2.12; H4 -3.67 -1.45 1.54; C5 -1.98 -0.33 2.84; H6 -2.09 0.33 3.70; C7 -1.22 -1.50 3.03; H8 -0.78 -1.70 4.00; H9 -1.36 -2.36 2.36; C10 0.71 1.27 3.10; O11 1.25 2.08 3.74; C12 1.65 -1.23 1.99; O13 2.22 -1.73 2.91; Rh(s) 0.57 1.24 -0.25; Rh(s) 1.78 -1.11 0.04; Rh(s) -2.13 1.17 0.13; Rh(s) -0.82 -1.13 -0.26; Rh(s) -3.44 -1.06 0.02; H(l) 4.34 -2.69 2.14; H(l) 3.17 2.76 2.16; N(l) -6.15 0.43 1.12"}}, "run_times": ["a search for a fragment's layers with the learned potential PET-MAD (104 atoms): 1,187 s on 16 vCPUs (AMD EPYC).", "anneals by molecular dynamics, and relaxations with a learned potential, and not DFT (76 atoms): 93 s on one shared H100.", "relaxations with a learned potential, and not DFT (76 atoms): 1 s on one shared H100.", "rev-vdW-DF2 relaxation of a slab in our DFT code, 5 runs (76 atoms): 37 to 50 s each on 16 vCPUs (AMD EPYC).", "rev-vdW-DF2 single point on a slab in our DFT code, with a search for lower electronic states, 4 runs (76 to 89 atoms): 21 to 431 s each on 16 vCPUs (AMD EPYC).", "a search for a fragment's poses with the learned potential PET-MAD (77 atoms): 1,433 s on 16 vCPUs (AMD EPYC).", "a search for a step's saddles with the learned potential PET-MAD, 3 runs (77 to 89 atoms): 450 to 1,083 s each on 16 vCPUs (AMD EPYC, Intel Xeon).", "a search for a fragment's poses among spectators with the learned potential PET-MAD (89 atoms): 1,675 s on 16 vCPUs (Intel Xeon).", "rev-vdW-DF2 search for a saddle and its ends in our DFT code, with the learned potential PET-MAD choosing the steps, 2 runs (89 atoms): 747 to 844 s each on 16 vCPUs (AMD EPYC, Intel Xeon).", "r²SCAN+rVV10 single point on a slab in our DFT code, with a search for lower electronic states, 2 runs (76 to 89 atoms): 167 to 221 s each on 16 vCPUs (AMD EPYC, Intel Xeon).", "optB88-vdW single point on a slab in our DFT code, with a search for lower electronic states, 2 runs (76 to 89 atoms): 52 to 110 s each on 16 vCPUs (AMD EPYC, Intel Xeon).", "RPBE single point on a slab in our DFT code, with a search for lower electronic states, 2 runs (76 to 89 atoms): 51 to 175 s each on 16 vCPUs (AMD EPYC, Intel Xeon).", "rev-vdW-DF2 force constants of an adsorbate by finite differences in our DFT code, 3 runs (89 atoms): 738 to 916 s each on 16 vCPUs (Intel Xeon)."]}